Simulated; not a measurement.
{"formula": "Pd2Pt9Cu", "space_group": "P4/mmm", "property": "relaxed structure and formation energy", "method": {"name": "r²SCAN", "program": "dft", "known_error": "On alloys and other crystals with few anions or none in our tests, it missed measured formation enthalpies by 0.05 eV per atom and volumes by 1.5% on average. Its competing phases and elements may have used any of our builds. Put on one zero, their energies agreed within 0.13 meV per atom in nine of ten, but about one magnetic run in fifty ended in another state."}, "notes": ["A learned potential took the relaxation's first steps, and DFT finished it. No distortion of lower symmetry was looked for, except any that an order of spins or orbitals brings, so the crystal may be unstable against one.", "The values with spin–orbit coupling rest on a further run, with no atom moved and the spins started along c. All the others leave it out.", "The hull is built from a list of measured and predicted phases of these elements, in the same method. Most of those were relaxed by a learned potential and then loosely by DFT, which in a few left the potential's cell as it was.", "In our tests the cohesive energies of 22 transition metals missed by 0.4 eV per atom on average, and a compound carries its elements' errors in proportion.", "The states at the Fermi level are averaged over about 0.1 eV.", "A label such as Pt1 counts that element's sites, in the structure's order.", "The formation energy is relative to fcc Pd (ferromagnetic in r²SCAN, unlike the real metal; the moments lower that metal by about 10 meV per Pd atom), fcc Pt and fcc Cu.", "Our list of phases has no other structure of this formula, so none was compared."], "caution": "Some of these results are doubtful; see the notes after them.", "structure": {"cell": {"a": 3.896, "c": 11.787}, "sites": [["Pd", "2g", 0, 0, 0.3316], ["Pt", "1c", 0.5, 0.5, 0], ["Pt", "2e", 0, 0.5, 0.5], ["Pt", "2h", 0.5, 0.5, 0.3299], ["Pt", "4i", 0, 0.5, 0.161], ["Cu", "1a", 0, 0, 0]], "relaxed_in": "r²SCAN", "before_relaxation": {"source": "a calculated one from the Alexandria database", "space_group": "P4/mmm", "cell": {"a": 3.935, "c": 11.91}, "sites": [["Pd", "2g", 0, 0, 0.3313], ["Pt", "1c", 0.5, 0.5, 0], ["Pt", "2e", 0, 0.5, 0.5], ["Pt", "2h", 0.5, 0.5, 0.3297], ["Pt", "4i", 0, 0.5, 0.1611], ["Cu", "1a", 0, 0, 0]]}}, "values": {"formation_energy_eV_per_atom": -0.065, "energy_above_hull_meV_per_atom": 4, "cohesive_energy_eV_per_atom": 5.33, "band_gap_eV": 0.0, "states_at_fermi_level_per_eV_per_atom": 1.43, "unenhanced_sommerfeld_coefficient_mJ_per_K2_per_mol_of_atoms": 3.36, "density_g_per_cm3": 18.86, "volume_Å3_per_atom": 14.91, "magnetic_order": "ferromagnetic", "kind_of_order_is_decided_in_this_method": false, "net_moment_μB_per_formula_unit": 0.65, "formation_energy_with_spin_orbit_eV_per_atom": -0.064, "band_gap_with_spin_orbit_eV": 0.0, "dimensions_of_bonding": 3, "is_polar": false, "nearest_neighbours_Å": {"Pt–Cu": 2.72, "Pt–Pt": 2.72, "Pd–Pt": 2.76}, "neighbours": {"Pd": "12 Pt (4 at 2.76, 4 at 2.78 and 4 at 2.80 Å) [cuboctahedron]", "Pt1": "8 Pt at 2.72 Å and 4 Cu at 2.76 Å [cuboctahedron]", "Pt2": "8 Pt (4 at 2.76 and 4 at 2.80 Å) and 4 Pd at 2.78 Å [cuboctahedron]", "Pt3": "4 Pd at 2.76 Å and 8 Pt (4 at 2.79 and 4 at 2.80 Å) [cuboctahedron]", "Pt4": "8 Pt (2 at 2.72, 4 at 2.76 and 2 at 2.79 Å), 2 Cu at 2.72 Å and 2 Pd at 2.80 Å [cuboctahedron]", "Cu": "12 Pt (8 at 2.72 and 4 at 2.76 Å) [cuboctahedron]"}, "shortest_distances_of_other_pairs_Å": {"Pd–Pd": 3.9, "Cu–Cu": 3.9, "Pd–Cu": 3.91}, "lowest_mixture_of_other_formulas": [{"formula": "Pt7Cu", "space_group": "Fm-3m", "share_of_atoms": 0.417, "formation_energy_eV_per_atom": -0.082, "structure_is_from": "the Materials Project"}, {"formula": "Pd3Pt5", "space_group": "R-3m", "share_of_atoms": 0.417, "formation_energy_eV_per_atom": -0.036, "structure_is_from": "Alexandria"}, {"formula": "PdPt12Cu3", "space_group": "P4/mmm", "share_of_atoms": 0.167, "formation_energy_eV_per_atom": -0.115, "structure_is_from": "Alexandria"}], "energy_above_that_mixture_meV_per_atom": 4}, "notes_on_the_results": {"notes": ["The relaxed crystal is itself among the listed phases, one from Alexandria.", "The magnetic order is undecided, since the lowest states are too close to rank with confidence. DFT often gives a metal weak moments that the real one lacks, so this one's may not be real.", "Its states at the Fermi level have no value with spin–orbit coupling, since the ground state and the further runs with it and without it don't all have the same net moment, which may or may not be the coupling's doing.", "The moments vanish in a run with spin–orbit coupling, so the magnetic order that is given may exist only without it."]}, "run_times": {"relaxation_and_ground_state": ["The learned potential PET-MAD, first guess at the structure, which DFT may not use (12 atoms): 9 s on 4 vCPUs (Intel Xeon).", "r²SCAN single point, 12 runs (12 atoms): from 12 s (243 k-points, light settings) to 38 s (243 k-points, spin-polarised, light settings) on 4 vCPUs (AMD EPYC), summing to 4.5 min.", "r²SCAN single point, 2 runs (12 atoms, spin-polarised): 17 s (486 k-points) and 30 s (243 k-points, light settings) on 16 vCPUs (AMD EPYC).", "r²SCAN relaxation (12 atoms, 196 k-points, 5 steps): 9 s on 16 vCPUs (AMD EPYC).", "r²SCAN single point with band energies (12 atoms, 486 k-points, bands at 126 k-points, spin-polarised): 25 s on 16 vCPUs (AMD EPYC).", "r²SCAN single point with density of states (12 atoms, 128 k-points, 1,024-point k-mesh for the density of states, spin-polarised): 19 s on 16 vCPUs (AMD EPYC).", "r²SCAN+SOC single point with density of states, 2 runs (12 atoms, 128 k-points, 1,024-point k-mesh for the density of states): 47 to 52 s each on 16 vCPUs (AMD EPYC).", "r²SCAN+SOC single point with density of states (12 atoms, 128 k-points, 1,024-point k-mesh for the density of states): 8.9 min on 16 vCPUs (AMD EPYC).", "Together these used 3.6 vCPU-hours."]}}